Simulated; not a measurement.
{"formula": "K11Cd2Sb5", "space_group": "P-1", "property": "relaxed structure and formation energy", "method": {"name": "r²SCAN+rVV10", "program": "dft"}, "notes": ["A learned potential took the relaxation's first steps, and DFT finished it. No distortion of lower symmetry was looked for, except any that an order of spins or orbitals brings, so the crystal may be unstable against one.", "The values with spin–orbit coupling rest on a further run, with no atom moved. All the others leave it out.", "The hull is built from a list of measured and predicted phases of these elements, in the same method. Most of those were relaxed by a learned potential and then loosely by DFT, which in a few left the potential's cell as it was.", "A label such as K1 counts that element's sites, in the structure's order.", "The formation energy is relative to bcc K, hcp Cd and rhombohedral Sb.", "Our list of phases has no other structure of this formula, so none was compared.", "Without spin–orbit coupling, a narrow gap in r²SCAN+rVV10 of a compound of Sb, Te, Hg or Tl can be too wide as well as too narrow."], "structure": {"cell": {"a": 9.869, "b": 11.942, "c": 12.773, "alpha": 103.54, "beta": 97.24, "gamma": 107.61}, "sites": [["K", "2i", 0.054, 0.2069, 0.2668], ["K", "2i", 0.126, 0.4067, 0.0169], ["K", "2i", 0.1428, 0.9245, 0.0362], ["K", "2i", 0.2058, 0.0594, 0.5711], ["K", "2i", 0.2057, 0.5785, 0.5703], ["K", "2i", 0.3056, 0.3945, 0.776], ["K", "2i", 0.3428, 0.9082, 0.7839], ["K", "2i", 0.3663, 0.8262, 0.4404], ["K", "2i", 0.365, 0.334, 0.469], ["K", "2i", 0.3958, 0.7508, 0.1415], ["K", "2i", 0.4157, 0.2712, 0.1351], ["Cd", "2i", 0.0543, 0.5429, 0.2824], ["Cd", "2i", 0.0539, 0.8752, 0.2859], ["Sb", "2i", 0.0004, 0.2641, 0.5518], ["Sb", "2i", 0.1899, 0.1318, 0.8655], ["Sb", "2i", 0.1915, 0.6472, 0.8661], ["Sb", "2i", 0.3389, 0.5275, 0.2997], ["Sb", "2i", 0.3403, 0.0442, 0.308]], "relaxed_in": "r²SCAN+rVV10", "before_relaxation": {"source": "a calculated one from the Materials Project", "space_group": "P-1", "cell": {"a": 9.971, "b": 12.058, "c": 12.891, "alpha": 103.56, "beta": 97.18, "gamma": 107.6}, "sites": [["K", "2i", 0.0502, 0.2062, 0.2694], ["K", "2i", 0.1238, 0.405, 0.0169], ["K", "2i", 0.142, 0.9258, 0.0371], ["K", "2i", 0.2034, 0.0577, 0.5711], ["K", "2i", 0.2027, 0.5789, 0.5704], ["K", "2i", 0.3048, 0.394, 0.7763], ["K", "2i", 0.3499, 0.912, 0.7903], ["K", "2i", 0.3651, 0.8261, 0.4396], ["K", "2i", 0.3666, 0.3338, 0.4692], ["K", "2i", 0.3926, 0.7476, 0.1407], ["K", "2i", 0.4135, 0.2728, 0.136], ["Cd", "2i", 0.0537, 0.5414, 0.2814], ["Cd", "2i", 0.0538, 0.8757, 0.285], ["Sb", "2i", 0.0014, 0.2652, 0.5551], ["Sb", "2i", 0.1896, 0.1312, 0.8651], ["Sb", "2i", 0.192, 0.6476, 0.8655], ["Sb", "2i", 0.3368, 0.5267, 0.3002], ["Sb", "2i", 0.3388, 0.0438, 0.308]]}}, "values": {"formation_energy_eV_per_atom": -0.569, "energy_above_hull_meV_per_atom": 0, "cohesive_energy_eV_per_atom": 2.06, "band_gap_eV": 0.99, "gap_is_direct": false, "least_direct_gap_eV": 1.01, "density_g_per_cm3": 3.08, "volume_Å3_per_atom": 37.86, "magnetic_order": "none", "formation_energy_with_spin_orbit_eV_per_atom": -0.57, "band_gap_with_spin_orbit_eV": 0.91, "least_direct_gap_with_spin_orbit_eV": 0.91, "dimensions_of_bonding": 3, "is_polar": false, "nearest_neighbours_Å": {"Cd–Sb": 2.85, "K–Sb": 3.41, "K–K": 3.43, "K–Cd": 3.5}, "neighbours": {"K1": "8 K at 3.43 to 4.52 Å, 5 Sb at 3.68 to 3.93 Å and 2 Cd at 3.97 and 4.02 Å", "K2": "4 Sb at 3.59 to 3.76 Å, 3 Cd (1 at 3.66, 1 at 4.24 and 1 at 4.26 Å) and 6 K at 3.73 to 4.42 Å", "K3": "4 Sb at 3.49 to 3.71 Å, 1 Cd at 3.54 Å and 7 K at 3.83 to 4.31 Å", "K4": "2 Cd at 3.50 and 3.64 Å, 4 Sb at 3.62 to 3.75 Å and 6 K at 3.77 to 4.06 Å", "K5": "2 Cd at 3.53 and 3.66 Å, 4 Sb at 3.60 to 3.83 Å and 8 K at 3.76 to 4.54 Å", "K6": "4 Sb at 3.51 to 3.66 Å, 6 K at 3.73 to 4.01 Å and 2 Cd at 3.84 and 3.86 Å", "K7": "3 Sb (1 at 3.41, 1 at 3.47 and 1 at 3.49 Å) and 7 K at 3.65 to 4.32 Å", "K8": "4 Sb (2 at 3.47, 1 at 3.51 and 1 at 3.70 Å), 2 Cd at 3.72 and 3.73 Å and 7 K at 3.76 to 4.32 Å", "K9": "8 K at 3.43 to 4.27 Å and 4 Sb at 3.51 to 3.78 Å [anticuboctahedron]", "K10": "4 Sb at 3.55 to 3.92 Å and 6 K at 3.78 to 4.19 Å", "K11": "4 Sb at 3.57 to 3.84 Å and 8 K at 3.85 to 4.54 Å", "Cd1 and Cd2": "3 Sb at 2.85 to 2.97 Å, 7 K at 3.50 to 4.26 Å and 1 Cd at 3.96 Å", "Sb1": "2 Cd at 2.95 and 2.97 Å (84° apart) and 8 K at 3.47 to 3.78 Å", "Sb2, Sb3, Sb4 and Sb5": "1 Cd at 2.85 to 2.87 Å and 9 K at 3.41 to 3.93 Å"}, "lowest_mixture_of_other_formulas": [{"formula": "K3Sb", "space_group": "P6_3/mmc", "share_of_atoms": 0.667, "formation_energy_eV_per_atom": -0.551, "structure_is_from": "the Materials Project"}, {"formula": "KCdSb", "space_group": "Pnma", "share_of_atoms": 0.333, "formation_energy_eV_per_atom": -0.52, "structure_is_by_analogy": true}], "energy_above_that_mixture_meV_per_atom": -29}, "notes_on_the_results": {"notes": ["The relaxed crystal is itself among the listed phases, one from the Materials Project, and the Materials Project or the COD lists a sample in its space group.", "No moments survive from a start with parallel spins.", "The band gap is indirect, from a point near k = (0.28, 0.04, 0.22) to Γ. At their nearest, the two edges' k-points lie 0.25 Å⁻¹ apart. The least direct gap lies at Γ. Here k is in the reciprocal axes of the conventional cell."], "on_the_method": {"known_error": "On compounds with a large volume per atom in our tests, it missed measured formation enthalpies by 0.06 eV per atom and volumes by 1.7% on average. Its competing phases and elements may have used any of our builds. Put on one zero, their energies agreed within 0.13 meV per atom in nine of ten, but about one magnetic run in fifty ended in another state."}}, "run_times": {"relaxation_and_ground_state": ["The learned potential PET-MAD, first guess at the structure, which DFT may not use (36 atoms): 18 s on 4 vCPUs (AMD EPYC).", "r²SCAN+rVV10 single point, 3 runs (36 atoms): from 21 s (12 k-points) to 44 s (4×4×4 k-mesh) on 16 vCPUs (AMD EPYC), summing to 91 s.", "r²SCAN+rVV10 relaxation, 2 runs (36 atoms): 37 s (18 k-points, 5 steps) and 38 s (36 k-points, 2 steps) on 16 vCPUs (AMD EPYC).", "r²SCAN+rVV10 single point with band energies, 2 runs (36 atoms, 24 k-points): 44 s (bands at 22 k-points) and 80 s (bands at 77 k-points) on 16 vCPUs (AMD EPYC).", "r²SCAN+rVV10+SOC single point with band energies (36 atoms, 12 k-points, bands at 12 k-points): 82 s on 16 vCPUs (AMD EPYC).", "Together these used 1.7 vCPU-hours."]}}